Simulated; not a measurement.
{"formula": "KNi(SeO4)2", "space_group": "P-1", "property": "magnetic ground state among collinear orders", "method": {"name": "r²SCAN+U (U = 2.4 eV on Ni)", "program": "dft", "known_error": "On oxides and halides with a U in our tests, it told rightly whether a magnet has a net moment or is an antiferromagnet in 158 of 184, missed measured ordered moments by 0.3 μB on average, and gave an order to 10 of 11 that really have none. Its competing phases and elements may have used any of our builds. Put on one zero, their energies agreed within 0.13 meV per atom in nine of ten, but about one magnetic run in fifty ended in another state."}, "notes": ["The moments are spins alone, and a site's is that within a sphere whose radius is about 0.4 of its atom's shortest bond.", "A label such as O1 counts that element's sites, in the structure's order.", "In our tests on oxides, the gap in r²SCAN with a U missed measured ones by 0.5 eV on average, and was about as often too wide as too narrow."], "caution": "Some of these results are doubtful; see the notes after them.", "values": {"magnetic_order": "antiferromagnetic", "kind_of_order_is_decided_in_this_method": true, "net_moment_μB_per_formula_unit": 0.0, "site_moments_μB": {"Ni": [1.1, -1.1], "O1": [0.05, -0.05], "O2": [0.04, -0.04], "O3": [0.05, -0.05]}, "list_of_orders": [{"order": "the ground state's order (spins opposed in all of the Ni–Ni pairs at 4.77 Å, all at 4.93 Å and none at 7.92 Å)", "energy_meV_per_magnetic_atom": -1.6}, {"order": "spins opposed in all of the Ni–Ni pairs at 4.77 Å, all at 4.93 Å and all at 7.92 Å", "energy_meV_per_magnetic_atom": -1.6}, {"order": "parallel spins", "energy_meV_per_magnetic_atom": 0}, {"order": "spins opposed in none of the Ni–Ni pairs at 4.77 Å, none at 4.93 Å and all at 7.92 Å", "energy_meV_per_magnetic_atom": 0.0}]}, "structure": {"cell": {"a": 4.768, "b": 4.934, "c": 7.917, "alpha": 83.06, "beta": 85.69, "gamma": 67.72}, "sites": [["K", "1a", 0, 0, 0], ["Ni", "1b", 0, 0, 0.5], ["Se", "2i", 0.3811, 0.374, 0.3052], ["O", "2i", 0.237, 0.7842, 0.6878], ["O", "2i", 0.2328, 0.2386, 0.4754], ["O", "2i", 0.2855, 0.7269, 0.3225], ["O", "2i", 0.3014, 0.3227, 0.1198]], "relaxed_in": "r²SCAN+U (U = 2.4 eV on Ni)", "starting_structure": "a calculated one from the Open Quantum Materials Database"}, "ground_state": {"method": "r²SCAN+U", "program": "dft", "energy_above_hull_meV_per_atom": 62}, "notes_on_the_results": {"notes": ["By their coarse meshes of k-points, the list's energies can be several meV off.", "Spins are opposed in all of the Ni–Ni pairs at 4.77 Å and in all at 4.93 Å. The spins form alternating (110) layers, 4.0 Å apart.", "This is the lowest state found from nine collinear starts. The list's distances and energies, per Ni, are from rougher runs with fewer k-points, on the structure relaxed from parallel spins. With the full k-points, and relaxed only where that promised a gain, this state lies 1.6 meV per Ni below parallel spins. Relaxing this order promised next to no gain, so its structure is the one to which the parallel start relaxed. The list leaves out further states, from +1.4 up.", "The electrons with a U may settle in several states, and this is the lowest that a search found in this cell."]}}